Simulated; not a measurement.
{"formula": "AgAu2Sn4", "space_group": "C2/m", "property": "Mössbauer parameters", "of": {"nucleus": "197Au"}, "method": {"name": "r²SCAN", "program": "dft", "known_error": "Those of linear gold(I) were 11 to 38% too small, and those of square-planar gold(III) up to 1.9 mm/s off, most of all where the measured one is near zero."}, "notes": ["Spin–orbit coupling is left out, which can move the gradients at and beside Au and Sn. In our tests it moved some heavy elements' by next to nothing, and Bi's in Bi₂Se₃ by over half.", "The line was fitted to shifts from −1.47 to +2.45 mm/s, so one outside that range may be further off.", "The remaining notes are on the crystal's structure and ground state.", "r²SCAN puts grey tin, the reference for Sn, about 0.1 eV per atom too far below white tin, the metal (against the real difference in Mehl et al., arXiv:2010.07168). So a metal's formation energy can be about 0.1 eV too high for each Sn atom, as our fit to measured intermetallics also finds, with a wide scatter. That changes its energy above the hull only where elemental Sn is a competing phase."], "structure": {"cell": {"a": 12.999, "b": 4.355, "c": 7.04, "beta": 121.72}, "sites": [["Ag", "2a", 0, 0, 0], ["Au", "4i", 0.2584, 0, 0.2755], ["Sn", "4i", 0.1112, 0, 0.474], ["Sn", "4i", 0.3663, 0, 0.0273]], "relaxed_in": "r²SCAN", "starting_structure": "a calculated one from the Alexandria database"}, "values": {"sites": {"Au": {"isomer_shift_mm_per_s": null, "quadrupole_splitting_mm_per_s": 0.8, "Vzz_1e21_V_per_m2": 7.51, "asymmetry": 0.05, "Vzz_axis": "along c"}}}, "ground_state": {"method": "r²SCAN", "program": "dft", "energy_above_hull_meV_per_atom": 42, "magnetic_order": "none"}, "notes_on_the_results": {"notes": ["The parameters are for atoms at rest. Velocities are for the γ ray of 77.3 keV. The splitting has the sign of eQVzz, for the ground level's tabulated quadrupole moment Q of +547 mb (Stone, IAEA, INDC(NDS)-0833, 2021).", "At Au the isomer shift comes out as +3.84 mm/s.", "By Löwdin's projections in the DFT code, Au's d orbitals hold 9.59 electrons, and dxy + dx²−y² − (dxz + dyz)/2 − dz² is 0.00, with z along the axis of Vzz. These counts move charge from anions to cations, so they compare only between sites with like neighbours, and to about 0.03 electron. A positive imbalance makes Vzz more positive, but uneven p orbitals, which aren't counted, often outweigh it.", "The isomer shift is against a source in Pt, from the density at the nucleus by a straight line that is fitted to the measured shifts of 12 sites. It misses those by nearly a fifth of their range, so the shift isn't given as a value."]}, "run_times": {"this_property": ["r²SCAN single point with electric field gradients (7 atoms, 2,304 k-points): 26 s on 16 vCPUs (Intel Xeon).", "r²SCAN single point with electric field gradients on a coarser k-mesh as a check (7 atoms, 1,215 k-points): 2.2 min on 4 vCPUs (Intel Xeon).", "r²SCAN single point (7 atoms, 576 k-points): 11 s on 16 vCPUs (AMD EPYC).", "Together these used 19 vCPU-minutes."]}}